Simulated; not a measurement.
{"formula": "RbInTe2", "space_group": "I4/mcm", "property": "dielectric response", "method": {"name": "r²SCAN perturbation theory for the field, and r²SCAN+rVV10 finite displacements for the vibrations, at 0 K", "program": "dft", "known_error": "In our tests against measurements, in r²SCAN, electronic permittivities of main-group and closed-shell compounds were typically 4% too high (65 crystals), and static ones under 20 were 4% off (85, mostly measured at room temperature)."}, "notes": ["In our tests on crystals that have gaps under 1.5 eV and no Pb or Bi, the electronic permittivity was up to 40% off.", "The indices and the reflectance, at normal incidence, hold well below the gap and above the vibrations, and the polarisability is by Clausius and Mossotti's relation. A single permittivity is a mean over directions, and the single index and the reflectance follow from the mean electronic permittivity. The principal indices are listed lowest first, and the birefringence is their spread.", "Tensors have x along a and y in the plane of a and b, and a Born tensor is that of the atom at its site's listed position, with a row for each direction of the field.", "The listed frequencies are harmonic, at Γ and transverse, with each degenerate set given once. Stability away from Γ wasn't calculated.", "The values leave out spin–orbit coupling.", "The remaining notes are on the crystal's structure and ground state.", "The gap in r²SCAN+rVV10 is typically 20 to 30% too narrow, by our tests.", "With spin–orbit coupling a gap in r²SCAN+rVV10 is usually too narrow, so it needn't be nearer the real one than the gap without."], "structure": {"cell": {"a": 8.817, "c": 7.39}, "sites": [["Rb", "4a", 0, 0, 0.25], ["In", "4b", 0, 0.5, 0.25], ["Te", "8h", 0.1717, 0.6717, 0]], "relaxed_in": "r²SCAN+rVV10", "starting_structure": "a calculated one from the Materials Project"}, "values": {"static_permittivity": 9.44, "electronic_permittivity": 6.42, "ionic_permittivity": 3.02, "refractive_index": 2.53, "principal_refractive_indices": [2.383, 2.383, 2.81], "birefringence": 0.427, "reflectance_below_the_gap": 0.188, "electronic_polarisability_Å3_per_formula_unit": 22.1, "static_permittivity_tensor": [[8.05, 0, 0], [0, 8.05, 0], [0, 0, 12.2]], "electronic_permittivity_tensor": [[5.68, 0, 0], [0, 5.68, 0], [0, 0, 7.9]], "born_charges_e": [{"site": "Rb", "mean": 1.23, "tensor": [[1.34, 0, 0], [0, 1.34, 0], [0, 0, 1.02]]}, {"site": "In", "mean": 2.69, "tensor": [[2.08, 0, 0], [0, 2.08, 0], [0, 0, 3.9]]}, {"site": "Te", "mean": -1.96, "tensor": [[-1.71, -0.3, 0], [-0.3, -1.71, 0], [0, 0, -2.46]]}], "infrared_active_frequencies_cm-1": [59, 62, 97, 147, 162], "permittivity_that_each_adds": [0.08, 0.21, 0.91, 1.23, 0.59], "other_optical_frequencies_cm-1": [49, 54, 71, 75, 89, 102, 112, 129, 138, 188], "highest_polar_longitudinal_frequency_cm-1": 178}, "ground_state": {"method": "r²SCAN+rVV10", "program": "dft", "energy_above_hull_meV_per_atom": 0, "magnetic_order": "none"}, "notes_on_the_results": {"notes": ["Of the 3.02 that the ions add to the mean permittivity, 1.23 comes from the vibration at 147 cm⁻¹ (kinetic energy 66% In and 34% Te), 0.91 from that at 97 cm⁻¹ (52% Te and 47% Rb) and 0.59 from that at 162 cm⁻¹ (55% In and 45% Te). The lowest vibration that adds 0.1 or more is at 62 cm⁻¹ (81% Rb), and adds 0.21. The polar vibrations' mean frequency, weighted by what each adds and taken over inverse squares, is 113 cm⁻¹. That leaves out those under 62 cm⁻¹, which together add only 0.08.", "The lowest optical vibration's kinetic energy is 42% Te, 34% In and 24% Rb, and the highest one's 63% In and 37% Te.", "The structure's symmetry forbids piezoelectricity."]}, "run_times": {"this_property": ["r²SCAN+rVV10 finite-difference Γ-point phonons with their ground state (8 atoms, 45 k-points): 18 s on 16 vCPUs (AMD EPYC).", "r²SCAN DFPT permittivity and Born charges with their ground state (8 atoms, 45 k-points, further k-points of its own for the field's response): 35 s on 4 vCPUs (AMD EPYC).", "Together these used 7.1 vCPU-minutes."]}}